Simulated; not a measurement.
{"formula": "LaPdBi", "space_group": "F-43m", "property": "phonon spectrum", "method": {"name": "harmonic phonons by finite displacements in r²SCAN+rVV10", "program": "The DFT code for the forces and phonopy 4.13 for the interpolation, with our own scripts for the force constants and sums", "known_error": "In our tests of r²SCAN on insulators without moments, the highest optical frequency at Γ, without any longitudinal shift, was typically 1.3% from the measured one (91 crystals) and the entropy at 298 K 1.2% (62), with nine in ten within about 6 and 4%, but one soft polar mode was 30% too low."}, "notes": ["The force constants are from frozen waves at 6 distinct wavevectors, on a superlattice that is at least 13 Å across.", "The LO–TO splitting is from Born charges and ε∞ found by perturbation theory with r²SCAN.", "The optical frequencies at Γ are without the shift of the longitudinal modes.", "The sums over the modes are given whether or not the crystal survives to each temperature, and leave out anharmonicity and thermal expansion.", "An instability between the calculated wavevectors could be missed, as could a weak one to a uniform strain.", "The Debye temperature is that of a Debye spectrum with the same mean frequency, and can lie far from the usual one, which rests on the sound waves.", "The dispersion's lines are in the reciprocal axes of the conventional cell, and run from Γ up to the wave that doubles the primitive cell. A point with * is interpolated, which is least sure for the lowest branches, and can make a real mode imaginary. At ζ = 0 the longitudinal modes have their shift for that direction.", "The vibrations are calculated without spin–orbit coupling, which can shift them with such heavy atoms.", "The remaining notes are on the crystal's structure and ground state.", "The ground state's two gaps alone don't show whether spin–orbit coupling has inverted the bands.", "Without spin–orbit coupling, the gap in r²SCAN+rVV10 of a compound of Pb, Bi or Po can be far wider than the real one, as it is in PbTe and Bi₂Te₃.", "With spin–orbit coupling a gap in r²SCAN+rVV10 is usually too narrow, unless the bands are inverted, so it needn't be nearer the real one than the gap without."], "values": {"has_imaginary_modes": false, "highest_frequency_cm-1": 143, "optical_frequencies_at_gamma_cm-1": [103, 103, 103, 130, 130, 130], "highest_longitudinal_frequency_at_gamma_cm-1": 138, "frequencies_at_zone_boundary_cm-1": {"L": [63, 63, 82, 96, 96, 105, 123, 123, 143], "X": [71, 71, 71, 76, 76, 94, 135, 135, 141]}, "dispersion_cm-1": {"(ζ, 0, 0)": {"ζ = 0": [0, 0, 0, 103, 103, 103, 130, 130, 138], "ζ = 1/4*": [21, 21, 45, 101, 101, 103, 132, 132, 134], "ζ = 1/2": [41, 41, 79, 95, 95, 97, 129, 134, 134], "ζ = 3/4*": [58, 58, 81, 86, 86, 93, 135, 135, 136], "ζ = 1": [71, 71, 71, 76, 76, 94, 135, 135, 141]}, "(ζ, ζ, 0)": {"ζ = 0": [0, 0, 0, 103, 103, 103, 130, 130, 138], "ζ = 1/4*": [31, 35, 60, 98, 100, 104, 125, 132, 138], "ζ = 1/2": [56, 62, 81, 87, 98, 105, 121, 132, 140], "ζ = 3/4*": [70, 72, 74, 78, 81, 105, 130, 132, 141], "ζ = 1": [71, 71, 71, 76, 76, 94, 135, 135, 141]}, "(ζ, ζ, ζ)": {"ζ = 0": [0, 0, 0, 103, 103, 103, 130, 130, 138], "ζ = 1/8*": [21, 21, 38, 101, 103, 103, 129, 129, 139], "ζ = 1/4*": [40, 40, 70, 95, 101, 101, 127, 127, 141], "ζ = 3/8*": [56, 56, 84, 98, 98, 98, 124, 124, 143], "ζ = 1/2": [63, 63, 82, 96, 96, 105, 123, 123, 143]}}, "density_of_states": {"bin_width_cm-1": 10, "percent_of_modes": [0, 0, 1, 1, 3, 5, 11, 11, 13, 12, 9, 1, 13, 13, 8]}, "mean_frequency_cm-1": 97, "mean_frequency_by_element_cm-1": {"La": 115, "Pd": 89, "Bi": 87}, "debye_temperature_of_the_mean_frequency_K": 186, "widest_gap_cm-1": 10, "branch_groups": [{"branches": 6, "range_cm-1": [0, 111], "kinetic_energy_percent": {"Bi": 43, "Pd": 42, "La": 15}}, {"branches": 3, "range_cm-1": [121, 143], "kinetic_energy_percent": {"La": 70, "Pd": 15, "Bi": 14}}], "zero_point_energy_meV_per_atom": 18.0, "vibrational_free_energy_meV_per_atom": {"50 K": 17, "100 K": 9, "200 K": -20, "298 K": -62, "600 K": -235, "1000 K": -523}, "vibrational_entropy_J_per_K_mol_atoms": {"50 K": 7.7, "100 K": 20.1, "200 K": 35.9, "298 K": 45.5, "600 K": 62.8, "1000 K": 75.5}, "isochoric_heat_capacity_J_per_K_mol_atoms": {"50 K": 13.7, "100 K": 21.1, "200 K": 23.9, "298 K": 24.5, "600 K": 24.8, "1000 K": 24.9}, "isochoric_specific_heat_at_298_K_J_per_g_K": 0.161, "mean_on_site_force_constant_N_per_m": {"La": 116, "Pd": 53, "Bi": 101}, "rms_displacement_along_one_axis_at_298_K_Å": {"La": 0.082, "Pd": 0.109, "Bi": 0.083}, "rms_displacement_along_one_axis_at_0_K_Å": {"La": 0.035, "Pd": 0.044, "Bi": 0.032}}, "structure": {"cell": {"a": 6.888}, "sites": [["La", "4a", 0, 0, 0], ["Pd", "4c", 0.25, 0.25, 0.25], ["Bi", "4b", 0.5, 0.5, 0.5]], "relaxed_in": "r²SCAN+rVV10", "starting_structure": "a calculated one from the Materials Project"}, "ground_state": {"method": "r²SCAN+rVV10", "program": "dft", "energy_above_hull_meV_per_atom": 0, "magnetic_order": "none"}, "notes_on_the_results": {"notes": ["The zone's boundary is listed only where a wave doubles the cell. The softest mode there has 53% of its kinetic energy on Pd, 29% on Bi and 19% on La, and moves the atoms mostly across the wavevector. Pd moves furthest."]}, "run_times": {"this_property": ["r²SCAN+rVV10 single point, 3 runs (3 atoms, 864 k-points): 9 to 56 s each on 4 vCPUs (AMD EPYC), summing to 1.7 min.", "r²SCAN+rVV10 single point, 12 runs: from 20 s (6 atoms, 432 k-points) to 58 s (12 atoms, 216 k-points) on 16 vCPUs (AMD EPYC), summing to 7.8 min.", "r²SCAN DFPT permittivity and Born charges with their ground state (3 atoms, 8×8×8 k-mesh, 12×12×12 k-mesh for the density and further k-points of its own for the field's response): 72 s on 4 vCPUs (AMD EPYC).", "phonopy, phonon spectrum and thermal properties from given force constants (3 atoms): 1 s on 4 vCPUs (Intel Xeon).", "phonopy, phonon density of states from given force constants (3 atoms): 1 s on 4 vCPUs (Intel Xeon).", "phonopy, phonon dispersion from given force constants (3 atoms): 1 s on 4 vCPUs (Intel Xeon).", "Together these used 2.3 vCPU-hours."]}}